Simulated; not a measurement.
{"formula": "Ca3YCo8P8", "space_group": "P4/mmm", "property": "plasma frequency and Fermi velocity", "method": {"name": "r²SCAN", "program": "The DFT code and BoltzTraP2 26.3.1", "known_error": "In our tests on 28 metals, its plasma frequencies missed the measured ones by 13% in the median and were mostly too high, most of all in the magnets Fe and FeSn, at 1.7 and 2.6 times the measured."}, "notes": ["BoltzTraP2 interpolated the bands from 507 irreducible k-points. The sums over the Fermi surface are at 300 K, without spin–orbit coupling. The plasma frequency is Drude's, unscreened. All electrons are taken to have one mean free path λ, which isn't calculated. Correlations that make electrons heavier are left out.", "These are the figures of the magnetic order that is given, and can change much with that order.", "The remaining notes are on the crystal's structure and ground state.", "r²SCAN puts the magnetic metals Cr, Fe and Co too low in energy beside many of their compounds, so one that has been made can seem unstable, most of all where that element is among its competing phases.", "r²SCAN can give a metal moments that are too large, or that the real one lacks, and can choose the wrong order."], "caution": "The crystal's structure or ground state is in some doubt; see the notes after the results.", "structure": {"cell": {"a": 3.842, "c": 18.882}, "sites": [["Ca", "1a", 0, 0, 0], ["Ca", "2h", 0.5, 0.5, 0.2517], ["Y", "1b", 0, 0, 0.5], ["Co", "4i", 0, 0.5, 0.1259], ["Co", "4i", 0, 0.5, 0.377], ["P", "2g", 0, 0, 0.1847], ["P", "2g", 0, 0, 0.3172], ["P", "2h", 0.5, 0.5, 0.0674], ["P", "2h", 0.5, 0.5, 0.4354]], "relaxed_in": "r²SCAN", "starting_structure": "a guess, made by putting other elements into another crystal's structure, and relaxing or resizing it with learned potentials"}, "values": {"plasma_frequency_eV": 3.8, "rms_fermi_velocity_1e5_m_per_s": 4.37, "resistivity_times_mean_free_path_1e-16_ohm_m2": 15.7, "lowest_plasma_frequency_eV": 3.66, "highest_plasma_frequency_eV": 3.87, "resistivity_times_mean_free_path_along_best_axis_1e-16_ohm_m2": 15.0, "resistivity_times_mean_free_path_along_worst_axis_1e-16_ohm_m2": 17.1, "spin_polarisation_of_current_percent": 32}, "ground_state": {"method": "r²SCAN", "program": "dft", "energy_above_hull_meV_per_atom": 1, "magnetic_order": "ferromagnetic", "kind_of_order_is_decided_in_this_method": false}, "notes_on_the_results": {"notes": ["The plasma frequency is 3.87 eV in the ab plane and 3.66 along c, with a root mean square of 3.80.", "The resistivity times λ is 15.0 × 10⁻¹⁶ Ω m² in the ab plane and 17.1 along c, with a harmonic mean of 15.7.", "The mean plasma frequency is 3.09 eV for the majority spin and 2.22 eV for the minority spin, which add in squares. In these sums the two spins have 0.23 and 0.18 states per eV and atom, with root-mean-square velocities of 4.72 and 3.86 × 10⁵ m/s. With one relaxation time, the current's spin polarisation is 32%, in favour of the majority spin.", "The remaining notes are on the crystal's structure and ground state.", "The magnetic order is undecided, since the lowest states are too close to rank with confidence."]}, "run_times": {"this_property": ["r²SCAN single point with band energies, 8 runs (20 atoms, 324 k-points, spin-polarised): from 30 s (bands at 44 k-points) to 1.7 min (bands at 320 k-points) on 16 vCPUs (AMD EPYC), summing to 8.2 min.", "BoltzTraP2, band interpolation and Boltzmann transport, 4 runs (20 atoms): from 7 s (18 bands, 44 irreducible k-points) to 10 s (19 bands, 507 irreducible k-points) on 4 vCPUs (AMD EPYC), summing to 31 s.", "Together these used 2.2 vCPU-hours."]}}